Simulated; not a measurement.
{"formula": "Cu2CdGeTeS3", "space_group": "Cm", "property": "point defect", "of": {"defect": "Fe on Cu's site"}, "method": {"name": "DD-RSH-CAM supercell at one k-point, with the atoms held where r²SCAN left them after a search in PBEsol, and corrected for its size", "program": "VASP 6.6.1, with our DFT code for the band gap and the permittivities, and pydefect 0.10.1 for the correction", "known_error": "Only four levels of V to Ni in semiconductors were checked, which were 0.5 eV from measured ones on average and up to 1.2."}, "notes": ["Those differ slightly, which adds to the error of any difference between the runs, and can by itself fail a check.", "Charges from +3 to −1 were calculated, in a supercell of 48 atoms whose images lie 10.4 Å apart. There, at one mean-value k-point, away from Γ, VASP relaxed 25 defect structures with PBEsol, and then, with r²SCAN, the best at each charge that the defect held. A relaxation stops, often at its first step in the second functional, once it is predicted to gain under 4 meV more in the first or 8 meV in the second, and that gain is counted. One that runs out of steps may have up to 50 meV left. The size correction (after Kumagai and Oba) uses a static permittivity of 11.2 to 11.7 by axis, from our DFT code's perturbation theory with r²SCAN. That functional gives this crystal a direct gap of only 0.50 eV, so the permittivity is a rough one, from a coarse k-mesh that avoids the points of high symmetry.", "Where Fe has a partly filled d or f shell, its levels are less sure, since its structures and spins come from semilocal functionals, and a hybrid too can misplace such a shell.", "Only the nearest neighbours are listed, so longer bonds may be left out.", "The remaining notes are on the crystal's structure and ground state.", "r²SCAN puts Cu's and Ag's filled d levels too high, so such a compound's gap is typically 0.6 to 1.1 eV too narrow, and can close."], "caution": "Some of these results are doubtful; see the notes after them.", "structure": {"cell": {"a": 8.033, "b": 7.992, "c": 6.672, "beta": 125.58}, "sites": [["Cu", "4b", 0, 0.2234, 0], ["Cd", "2a", 0.4881, 0, 0.4547], ["Ge", "2a", 0.9656, 0, 0.4669], ["Te", "2a", 0.3575, 0, 0.7596], ["S", "2a", 0.8784, 0, 0.7346], ["S", "4b", 0.3474, 0.2754, 0.2073]], "relaxed_in": "r²SCAN", "starting_structure": "a calculated one from the Open Quantum Materials Database"}, "values": {"host_band_gap_eV": 1.52, "stable_charges": [1, 0], "further_charges_may_be_stable": true, "transition_levels": [{"charges": "+1/0", "above_valence_band_eV": null, "below_conduction_band_eV": null}]}, "ground_state": {"method": "r²SCAN", "program": "our DFT code", "energy_above_hull_meV_per_atom": 41, "magnetic_order": "none"}, "notes_on_the_results": {"notes": ["VASP then ran DD-RSH-CAM on three of the defect's structures and on the perfect cell, with the atoms held. Those are the states that were stable in r²SCAN or might become so, with any other spin that lay lowest in PBEsol but that neither of the two could hold, and the hybrid hasn't tested any other charge. The valence-band top is the perfect cell's highest level, moved by r²SCAN's step from its k-point to the true top, and the gap of 1.5 eV is DD-RSH-CAM's by our DFT code. These values leave out spin–orbit coupling, which hardly changes the ground state's gap. DD-RSH-CAM's share of exact exchange falls from 100% at short range to 10% at long range, which is the inverse of the crystal's electronic permittivity, and is half way between at 0.4 Å. In our tests DD-RSH-CAM gives Cu₂O its measured gap, but makes those of CuCl, CuBr and CuI 0.5 to 0.8 eV too wide.", "As the Fermi level rises through the gap, the defect's charge goes from +1 to 0. (+1/0) isn't settled: at a charge of 0, a further electron may well be held like the one before it, but this method can't show by how much. It isn't known whether the defect can turn negative.", "Counting from the valence-band top, the study from r²SCAN's energies, in HSE06's gap of 1.2 eV, has (+1/0) at 0.92 eV. That puts (+1/0) 0.28 eV below HSE06's conduction-band bottom.", "At a charge of +1, with four unpaired electrons and 97% of the atoms' spin on one Fe, it has 3 S at 2.32 to 2.35 Å and 1 Te at 2.64 Å, where Cu had 3 S at 2.29 to 2.32 Å and 1 Te at 2.58 Å.", "In DD-RSH-CAM some of the charge is in a band at a charge of +3, so that state is left out.", "These further numbers aren't settled. By DD-RSH-CAM's own states, at +3, +1 and 0, (+1/0) lies 0.48 eV inside the conduction band. The energy of so spread an electron depends on the cell. At its one k-point, the perfect crystal's lowest empty level lies 0.74 eV above the conduction-band bottom, and the electron gains up to 0.19 eV by exchange with itself."]}, "run_times": {"this_property": ["Our DFT code, r²SCAN DFPT permittivity and Born charges with their ground state (8 atoms, 245 k-points, further k-points of its own for the field's response): 1.9 min on 16 vCPUs (AMD EPYC).", "Our DFT code, RPA@r²SCAN dielectric matrix at one q-point with its ground state (8 atoms, 4 k-points, 727 empty bands, 150 eV screening cutoff): 11 s on 16 vCPUs (AMD EPYC).", "Our DFT code, DD-RSH-CAM single point (8 atoms, 80 k-points): 47 s on 16 vCPUs (AMD EPYC).", "Our DFT code, DD-RSH-CAM's screened stand-in single point with band energies (8 atoms, 80 k-points, bands at 1 k-point): 50 s on 16 vCPUs (AMD EPYC).", "Our DFT code, r²SCAN single point (8 atoms, 60 k-points): 6 s on 4 vCPUs (AMD EPYC).", "Our DFT code, HSE06 single point with band energies (8 atoms, 80 k-points, bands at 1 k-point): 44 s on 16 vCPUs (AMD EPYC).", "Our DFT code, r²SCAN single point with band energies (8 atoms, 5×5×5 k-mesh, bands at 4 k-points): 11 s on 4 vCPUs (AMD EPYC).", "Our DFT code, r²SCAN DFPT permittivity and Born charges with their ground state (8 atoms, 48 k-points): 69 s on 16 vCPUs (AMD EPYC).", "Our DFT code, r²SCAN DFPT Γ-point phonons with their ground state (8 atoms, 48 k-points): 9.9 min on 16 vCPUs (AMD EPYC).", "pydefect, finite-size charge corrections, 29 runs: 1 to 3 s each on 4 vCPUs, summing to 62 s.", "Its runs, timed or not, include those on the perfect crystal, and the semilocal search for the defect's structures."]}}